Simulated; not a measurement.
{"step": "CHNH* → HCN* + H*", "face": "IrAl(110)", "about": "Part of a network of reactions for the thermal atomic layer deposition of IrAl on itself. The slab was cut from the crystal at rev-vdW-DF2's lattice (a = 3.006 Å), and is 6.5 Å thick, with its lowest 50% of atoms held and Al and Ir outermost. In rev-vdW-DF2 it had the lowest surface energy, by only 1 to 3%, of 8 endings of 5 low-index faces that aren't polar, each in its smallest cell, at chemical potentials midway between those of the film's equilibria with its two neighbouring solids. In rev-vdW-DF2's tests of this slab with Cl, CO and an adatom, a finer k-mesh than the energies' moved an energy of adsorption by up to 0.04 eV (2.2%), a wider cell (where the site was the same) by 0.02 eV (1.0%), and more held layers by 0.08 eV (4.1%), where the percentages are of those energies' mean size.", "method": "Plane-wave PAW DFT in our DFT code. rev-vdW-DF2 made the structures and vibrations, from starts that learned potentials proposed, and r²SCAN+rVV10, optB88-vdW and RPBE are single points on those structures. optB88-vdW is close kin to rev-vdW-DF2, so their agreement shows little, and RPBE has no dispersion, so it binds large fragments too weakly. A star marks what is adsorbed. Each fragment is alone in its cell on a clean face, where a film that grows is crowded and rough. Energies are electronic, with no zero-point energy unless they say so. The slab is Al32Ir32, with its lowest 32 atoms held, in a cell of 1.02 nm² by 22.5 Å, with a dipole correction. Its k-mesh is 2×2 shifted for structures and 3×3 for energies, which are extrapolated from a Gaussian smearing of 0.2 eV. Each energy had a search for lower electronic states. rev-vdW-DF2's also tested for a magnet, and the other methods have spin only where it found one. Wavenumbers are with the slab held still, so by the reduced mass the stretch of a bond to one of its atoms is too low, by up to about half where that atom is much the lighter. Reactants and products are each at their lowest found, and apart, from runs that aren't among those timed here. Atoms count as bonded within 1.22 times the sum of their covalent radii plus 0.1 Å, and hollows of different stacking aren't told apart.", "search": "The learned potential PET-MAD began 18 scans and 40 guesses with the bonds half made, and refined the lowest, which it also tried at 24 other places. Another learned potential climbed from 32 copies of the lowest tops. DFT tried 4 of the lowest paths, and a lower one may exist. Moves between sites and conformers are taken to be faster than the step. One calculator jumped between all these structures, which is the likely cause of any warning on its trajectory's energy.", "known_errors": ["Against 15 barriers of small molecules on Ru, Rh, Ir and NiAl, derived from measurements (three are those of functionals that match molecular beams, one of them RPBE), the mean absolute error was 0.41 eV (46% of the mean size) in rev-vdW-DF2, 0.50 (55%) in r²SCAN+rVV10, 0.35 (39%) in optB88-vdW and 0.16 (18%) in RPBE. On average rev-vdW-DF2 put the 7 from the gas 0.56 eV (77%) too low, the 5 splittings on the surface 0.29 eV (31%) too low and the 3 recombinations 0.28 eV (22%) too high. In rev-vdW-DF2, 29 differences between them of over 0.2 eV (0.87 on average) were 58% off, and 86% had the right sign. So rev-vdW-DF2 missed our pass mark (0.2 eV and 25%, with differences under 50% off and 85% right in sign). RPBE met it. Trends between faces are barely tested. No measured case had a halogen, a precursor or a large ligand, or was on Mo or a silicide.", "A random 162 steps were searched again on PET-MAD alone, about three times as hard and from another seed. In rev-vdW-DF2 its top was over 0.1 eV lower (about 14% of a typical barrier) in 24, and that much higher in 11. Only 10 of the lower ones were converged saddles that lead to the products, and those were at most 0.5 eV lower.", "As a test of the program alone, VASP made r²SCAN+rVV10 single points on the same structures for 1099 steps of smaller fragments without spin. Its barriers differed from our DFT code's by a mean 0.004 eV (0.6% of their mean size), and by at most 0.03."], "outcome": "The top is a saddle that was converged on DFT's forces, with a negative curvature along its mode. DFT relaxations from its two sides gave the structures before and after it. Those could stop at 0.05 eV/Å, so either may be a shelf and no true minimum.", "top_above_the_reactants_eV": {"rev-vdW-DF2": 1.47, "r²SCAN+rVV10": 1.55, "optB88-vdW": 1.49, "RPBE": 1.43, "range": "0.12 eV, 8% of their mean size (0.08 eV without RPBE)"}, "reaction_energy_eV": {"rev-vdW-DF2": 0.28, "r²SCAN+rVV10": 0.19, "optB88-vdW": 0.33, "RPBE": 0.34, "range": "0.15 eV, 53% of their mean size (0.14 eV without RPBE)", "signs": "agree"}, "rates": {"about": "By transition-state theory, at kT/h over the highest in free energy of the top and the two sides, with no tunnelling, diffusion or count of equivalent paths. Where two fragments meet, a constant is per site, and is to be multiplied by both coverages. The adsorbate's atoms vibrate harmonically on a rigid slab, with imaginary modes and those under 50 cm⁻¹ raised to that, which understates the entropy of what is loosely bound.", "°C": [200, 300, 400], "forward": {"rev-vdW-DF2_zero_point_change_to_the_top_eV": -0.2, "rev-vdW-DF2_prefactor_over_the_top_at_300_°C_per_s": "1.7e+13", "log10_rate_constant_per_s": {"rev-vdW-DF2": [-0.5, 2.0, 3.7], "r²SCAN+rVV10": [-1.3, 1.3, 3.2], "optB88-vdW": [-0.7, 1.8, 3.6], "RPBE": [-0.1, 2.3, 4.0], "range": [1.2, 1.0, 0.8], "range_without_RPBE": [0.8, 0.7, 0.5]}}, "backward": {"rev-vdW-DF2_zero_point_change_to_the_top_eV": -0.01, "rev-vdW-DF2_prefactor_over_the_top_at_300_°C_per_s": "3.1e+12", "log10_rate_constant_per_s": {"rev-vdW-DF2": [0.0, 2.1, 3.7], "r²SCAN+rVV10": [-1.9, 0.6, 2.4], "optB88-vdW": [0.3, 2.4, 3.9], "RPBE": [1.0, 3.0, 4.4], "range": [2.9, 2.4, 2.0], "range_without_RPBE": [2.2, 1.8, 1.5]}}}, "in_rev-vdW-DF2": {"apart": {"CHNH*": "C to 2 Ir; N to 1 Al and 1 Ir", "HCN*": "C to 1 Al and 2 Ir; N to 1 Al and 2 Ir", "H*": "H to 1 Ir"}, "along_the_path": {"before": {"eV_against_the_top_on_the_structures_mesh": -1.41, "parting_N3–H4_Å": 1.03, "bonded": "C to 1 Al and 1 Ir; N to 1 Al and 1 Ir"}, "top": {"eV_against_the_top_on_the_structures_mesh": 0.0, "parting_N3–H4_Å": 1.38, "bonded": "C to 1 Al and 1 Ir; N to 1 Al and 1 Ir; H to 1 Ir"}, "after": {"eV_against_the_top_on_the_structures_mesh": -0.8, "parting_N3–H4_Å": 2.49, "bonded": "C to 1 Al and 1 Ir; N to 1 Al and 1 Ir; H to 1 Ir"}}, "at_the_top": {"bonds_to_the_slab_Å": {"C1–Ir(s)": [1.98], "C1–Al(s)": [2.36], "N3–Al(s)": [2.09], "N3–Ir(s)": [2.32], "H4–Ir(s)": [1.7]}, "own_bonds_Å": {"C1–H2": 1.1, "C1–N3": 1.34}, "bader_charge_e": -0.69, "bader_charges_e": {"C1": 0.23, "H2": 0.07, "N3": -1.16, "H4": 0.16}, "work_function_eV": {"clean": 5.22, "with_it": 5.01}, "d_band_centre_of_the_bonded_atoms_when_clean_eV": -1.69, "largest_move_of_a_slab_atom_Å": 0.17, "wavenumbers_cm-1": "1107i 190 227 292 383 615 692 752 1148 1237 1715 2927", "structure_Å": "C1 0.00 0.00 1.57; H2 0.59 0.33 2.44; N3 -0.50 -1.24 1.67; H4 -1.87 -1.28 1.53; Al(s) 0.78 -1.65 0.07; Ir(s) -0.25 0.96 -0.15; Ir(s) -1.91 -1.43 -0.16"}}, "run_times": ["a search for a fragment's poses with the learned potential PET-MAD (68 atoms): 111 s on 16 vCPUs (Intel Xeon).", "a search for a step's saddles with the learned potential PET-MAD (68 atoms): 455 s on 16 vCPUs (Intel Xeon).", "rev-vdW-DF2 search for a saddle and its ends in our DFT code, with the learned potential PET-MAD choosing the steps, 2 runs (68 atoms): 582 to 674 s each on 16 vCPUs (AMD EPYC, Intel Xeon).", "rev-vdW-DF2 relaxation of a slab in our DFT code (64 atoms): 18 s on 16 vCPUs (AMD EPYC).", "rev-vdW-DF2 single point on a slab in our DFT code, with a search for lower electronic states, 3 runs (64 to 68 atoms): 18 to 391 s each on 16 vCPUs (AMD EPYC, Intel Xeon).", "r²SCAN+rVV10 single point on a slab in our DFT code, with a search for lower electronic states, 2 runs (64 to 68 atoms): 67 to 100 s each on 16 vCPUs (AMD EPYC).", "optB88-vdW single point on a slab in our DFT code, with a search for lower electronic states, 2 runs (64 to 68 atoms): 24 to 30 s each on 16 vCPUs (AMD EPYC).", "RPBE single point on a slab in our DFT code, with a search for lower electronic states, 2 runs (64 to 68 atoms): 18 to 51 s each on 16 vCPUs (AMD EPYC, Intel Xeon).", "searches for saddles and their ends with a learned potential, and not DFT (68 atoms): 21 s on one shared H100.", "rev-vdW-DF2 force constants of an adsorbate by finite differences in our DFT code (68 atoms): 192 s on 16 vCPUs (AMD EPYC)."]}